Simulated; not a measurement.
{"property": "adsorption energy", "adsorbate": "SiMe2Cl2", "adsorbate_name": "dichlorodimethylsilane", "adsorbate_formula": "C2H6Cl2Si", "surface": "bare NiSi(010), in the setting Pnma, whose b is the shortest axis", "series": ["Adsorption of the methylchlorosilanes on bare NiSi(010), in the setting Pnma, whose b is the shortest axis, changing the number of Cl", "Adsorption of SiMe2Cl2 on bare silicides and aluminides, changing the compound"], "definition": "The energy of the slab with one adsorbate, less those of the relaxed clean slab and the free adsorbate, so that a negative one means binding. It has no zero-point, thermal or spin–orbit term.", "method": "Plane-wave PAW DFT, with a dipole correction and Gaussian smearing of 0.2 eV, extrapolated to none. r²SCAN+rVV10 relaxed the slabs at a cutoff of 570 eV with a shifted 2×2 mesh, and their energies are single points with a shifted 3×3 mesh. rev-vdW-DF2 and vdW-DF2 each relaxed the lowest structure and its references again, with no search of its own (so a looser form may be lower in it) and with the slab scaled to its own lattice, at 510 eV (570 for vdW-DF2). The free adsorbate is in a box, at Γ with 0.01 eV of smearing, relaxed from a conformer that the learned potential OrbMol chose. The DFT code's cutoffs are the middle of a smooth edge, and its single points have its search for lower electronic states. The slab's runs have no spin.", "slab": "The slab was cut from the bulk crystal, with 5 atomic layers. The lowest 2 are held at the bulk's places. Its cell has 40 Ni and 40 Si, and one adsorbate on one side, which is 0.89 per nm².", "search": "The learned potential PET-MAD with D3 and another learned potential proposed poses from 240 starts and 48 further moves. DFT took a few steps in 12 trials, and went on to relax 5. The search was for the whole molecule, and didn't look for its reactions, whose products may lie much lower. Starts were put in contact, so a barrier may lie between the gas and a structure here.", "known_errors": "This sort of face wasn't checked against measurements. On others r²SCAN+rVV10 mostly bound small adsorbates too strongly, with mean errors of 23% for atoms, radicals and CO on bare metals, 31% for other molecules there and 41% on bare conducting compounds. Against the RPA on its own structures, on Cu, Ru, Mo and TiN, r²SCAN+rVV10 bound molecules more strongly by 0.42 eV on average (44%, in 38 cases), and atoms and radicals by 0.45 eV (12%, in 17). rev-vdW-DF2 did so by 21% and 13%. In 70 random cases, two searches that were at least as thorough as this one differed by over 0.05 eV in five (by up to 1.2 eV, or about 50%), and in a sixth only one of them found a minimum with the molecule whole. So a lower structure is missed in a few per cent or more. In 25 cases, 1.3 to 2 times the area moved the energy by 0.02 eV on average (1%), and 0.19 at most. On ten metallic faces two more held layers moved CO's and O's energies by 0.06 eV on average (2%), and by 0.13 at most.", "notes": ["This five-layer slab takes a (1×2) distortion of up to 0.5 Å, which is calculated and not a measured one, and an adsorbate can change it.", "The energies here count from a higher, metastable form."], "doubts": ["Some of these results are doubtful; see the notes after them."], "adsorption_energy_eV": {"r²SCAN+rVV10": -0.7, "rev-vdW-DF2": -0.57, "vdW-DF2": -0.4}, "agreement": "The 3 functionals agree on the sign. They span 0.30 eV, or 43% of r²SCAN+rVV10's value.", "lower_product_from_another_start": {"about": "So in r²SCAN+rVV10 the whole adsorbate is at best metastable. The barrier to this wasn't calculated and may be high, and other products may lie lower.", "binding": "It is split into C2H6ClSi (bonded to the surface's Ni and Si) and Cl (bonded to the surface's Si). Within the adsorbate 1 Si–Cl bond opened.", "energy_from_the_same_zero_eV": {"r²SCAN+rVV10": -1.99, "rev-vdW-DF2": null, "vdW-DF2": -1.04}, "why_null": {"rev-vdW-DF2": "In that functional the slab distorted far from the adsorbate, so its energy isn't that of binding alone."}}, "log10_of_the_desorption_rate_per_s": {"about": "Only an estimate, which takes the binding energy for the barrier. Its prefactor of 1e16 per second is assumed, and could be off by two or three powers of ten. Each 0.1 eV of error in the energy is about another, and r²SCAN+rVV10 mostly binds too strongly, so the true rate is probably higher, and may lie outside the range. A reaction may come first.", "150 °C": {"r²SCAN+rVV10": 8, "range_over_the_functionals": [8, 11]}, "300 °C": {"r²SCAN+rVV10": 10, "range_over_the_functionals": [10, 12]}}, "in_r²SCAN+rVV10": {"geometry": {"about": "A bond here is a distance within 0.4 Å of the sum of two covalent radii, or 0.3 Å with H.", "binding": "1 of its Cl is bonded to 1 Ni of the surface.", "bonds_to_the_surface": {"adsorbate Cl (which had bonds to 1 Si) to surface Ni": {"ang": [2.48], "bond_index_ICOBI": [0.13]}}, "height_of_its_lowest_Cl_over_the_outermost_Ni_and_Si_ang": 2.53, "its_most_changed_bonds_free_and_adsorbed_ang": {"Si–Cl": [[2.059, 2.095], [2.058, 2.064]]}, "largest_move_in_the_slab_but_for_H_ang": {"Ni": 0.2}, "shortest_distance_to_its_periodic_images_ang": 6.74}, "parts_of_the_energy_eV": {"straining_the_slab": 0.09, "straining_the_adsorbate": 0.02, "joining_the_two_in_those_shapes": -0.81}, "rVV10's_term_within_the_whole_eV": -0.4, "bader_charges_e": {"net_on_the_adsorbate's_atoms": 0.0, "at_its_closest_bonds_before_and_after": {"adsorbate Cl (which had bonds to 1 Si)": [-0.79, -0.78], "surface Ni": [-0.53, -0.34]}}, "dipole_of_the_free_adsorbate_debye": 2.35, "work_function_clean_and_covered_eV": [4.81, 3.62], "d_band_centre_of_the_clean_site_from_the_fermi_level_eV": {"Ni": -1.97}, "other_relaxed_structures": [{"binding": "1 of its Cl is bonded to 1 Ni of the surface.", "closest_bonds": ["adsorbate Cl (which had bonds to 1 Si) to surface Ni, 2.46 Å"], "energy_from_the_same_zero_eV": -0.65}], "structure": {"about": "In Å, from the slab's nearest atom, with z along the outward normal.", "cell_ang": [[10.179, 0.0, 0.0], [0.0, 11.095, 0.0], [0.0, 0.0, 28.0]], "adsorbate": ["Si 1.11 -0.96 3.49", "C 2.22 0.51 3.42", "H 1.71 1.39 3.80", "H 3.13 0.33 4.01", "H 2.53 0.71 2.39", "C 0.50 -1.43 5.17", "H 1.35 -1.68 5.82", "H -0.16 -2.29 5.11", "H -0.04 -0.60 5.62", "Cl 2.05 -2.59 2.65", "Cl -0.59 -0.57 2.34"], "nearest_atoms_of_the_slab": ["Ni 0.00 0.00 0.00", "Ni 2.60 0.66 -0.30", "Si 1.68 -1.46 -0.32", "Ni -2.51 0.69 -0.27", "Si 4.39 2.16 -0.17", "Si 1.86 3.21 -0.18", "Ni 5.11 -0.06 -0.15", "Si -0.74 2.23 -0.20", "Si -3.38 -1.49 -0.17", "Si 4.25 -4.25 -0.16"]}}, "as_the_other_functionals_relaxed_it": {"rev-vdW-DF2": {"lattice_longer_by_percent": 0.9, "binding": "1 of its Cl is bonded to 1 Ni of the surface. Within the slab 3 Ni–Si bonds formed.", "bond_from_its_Cl_to_Ni_ang": 2.55, "clean_slab's_largest_move_from_r²SCAN+rVV10's_scaled_one_ang": 0.5}, "vdW-DF2": {"lattice_longer_by_percent": 4.0, "binding": "No atom of it is within bonding distance of the surface, and it has no ordinary hydrogen bond.", "distance_from_its_Cl_to_Ni_ang": 3.6, "clean_slab's_largest_move_from_r²SCAN+rVV10's_scaled_one_ang": 0.5}}, "orbital_levels_from_the_vacuum_eV": {"about": "An empty level within 1.2 eV of the vacuum is left out.", "r²SCAN+rVV10": {"free_adsorbate": {"highest_filled": -7.6}}}, "notes_on_the_results": {"doubts": ["In rev-vdW-DF2 an atom of the slab far from the adsorbate moved by 0.4 Å, so that value may depend on the size of the cell, and compare two forms of the slab."]}, "runs_below": "They are those on the slab with its adsorbate, and any that ran out of memory. The references' had like inputs, and are left out with their warnings. The first steps were stopped after six on purpose, which the DFT code can call a failure.", "run_times": ["relaxations with a learned potential, and not DFT (91 atoms): 33 s on one shared H100.", "search for poses with the learned potential PET-MAD-S 1.6.0 and D3 (91 atoms): 1,230 s on 16 vCPUs (AMD EPYC).", "r²SCAN+rVV10 first steps from several poses in the DFT code, 4 runs (91 atoms): 369 to 1,437 s each on 8 vCPUs (AMD EPYC, Intel Xeon).", "r²SCAN+rVV10 relaxation, 5 runs (91 atoms): 53 to 1,385 s each on 8 vCPUs (AMD EPYC, Intel Xeon).", "run in the DFT code that needed more memory: 1,344 s on 8 vCPUs (Intel Xeon).", "r²SCAN+rVV10 single point (91 atoms): 1,208 s on 16 vCPUs (Intel Xeon).", "r²SCAN+rVV10 single point, 4 runs (91 atoms): 442 to 1,398 s each on 8 vCPUs (AMD EPYC, Intel Xeon).", "rev-vdW-DF2 relaxation, 2 runs (91 atoms): 679 to 1,052 s each on 8 vCPUs (AMD EPYC, Intel Xeon).", "rev-vdW-DF2 single point, 2 runs (91 atoms): 137 to 387 s each on 8 vCPUs (Intel Xeon).", "vdW-DF2 relaxation, 2 runs (91 atoms): 1,375 to 2,576 s each on 8 vCPUs (Intel Xeon).", "vdW-DF2 single point, 2 runs (91 atoms): 135 to 214 s each on 8 vCPUs (AMD EPYC, Intel Xeon)."]}